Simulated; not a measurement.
{"formula": "Pr3CCl5", "space_group": "C2/c", "property": "Bader charges", "method": {"name": "r²SCAN+rVV10, with Bader's analysis of the density", "program": "our DFT code", "known_error": "In our tests on ten compounds of lanthanides with 4f in the core, our DFT code's charge on the lanthanide was 0.03 to 0.08 e higher than VASP's, and no other element's differed by more."}, "notes": ["Sites are numbered by element in the order of the structure's list, and are given only where an element's atoms differ by 0.05 e or more.", "A Bader charge is not an oxidation state: in a salt it's usually smaller, and in an alloy it also counts how the atoms share the space.", "Our own script averages the atoms' charges, and gives any maximum of the density on a bond between two like atoms of a non-metal or metalloid to those atoms.", "The remaining notes are on the crystal's structure and ground state.", "Pr is calculated as trivalent, with its 4f electrons held in the core, so their moment and levels are left out. Its PAW file is pslibrary's, regenerated with an added f projector that was set by agreement with VASP.", "The gap in r²SCAN+rVV10 is usually too narrow, but the 4f levels that are left out, above all Pr's and Tb's, can really lie inside a wide gap, and make the real one narrower still."], "caution": "The crystal's structure or ground state is in some doubt; see the notes after the results.", "values": {"mean_charges_e": {"Pr": 1.93, "C": -1.89, "Cl": -0.78}, "charges_of_unlike_sites_e": {"Pr1": 1.94, "Pr2": 1.89, "Pr3": 1.95}, "mean_basin_volumes_Å3": {"Pr": 20.6, "C": 21.9, "Cl": 30.3}}, "structure": {"cell": {"a": 13.902, "b": 8.658, "c": 15.754, "beta": 97.13}, "sites": [["Pr", "8f", 0.1266, 0.0896, 0.4365], ["Pr", "8f", 0.1412, 0.3553, 0.9531], ["Pr", "8f", 0.2149, 0.3748, 0.2045], ["C", "8f", 0.2302, 0.1181, 0.9291], ["Cl", "8f", 0.0197, 0.1363, 0.5821], ["Cl", "8f", 0.0225, 0.3786, 0.0999], ["Cl", "8f", 0.1257, 0.0904, 0.2539], ["Cl", "8f", 0.1312, 0.3488, 0.7625], ["Cl", "8f", 0.2397, 0.3604, 0.4044]], "relaxed_in": "r²SCAN+rVV10", "starting_structure": "a calculated one from the Materials Project"}, "ground_state": {"method": "r²SCAN+rVV10", "program": "our DFT code", "energy_above_hull_meV_per_atom": 15, "magnetic_order_without_4f_moments": "none"}, "notes_on_the_results": {"notes": ["The remaining notes are on the crystal's structure and ground state.", "Learned potentials relaxed some other structures of this formula and put them higher, and DFT didn't calculate them, so one may still be lower."]}, "run_times": {"this_property": ["Our DFT code, r²SCAN+rVV10 single point with Bader charges (36 atoms, 50 k-points): 40 s on 16 vCPUs (AMD EPYC)."]}}